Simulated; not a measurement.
{"formula": "Sr4MgFe3O12", "space_group": "Im-3m", "property": "magnetic ground state among collinear orders", "method": {"name": "r²SCAN+U (U = 2.5 eV on Fe)", "program": "dft", "known_error": "On oxides and halides with a U in our tests, it told rightly whether a magnet has a net moment or is an antiferromagnet in 158 of 184, missed measured ordered moments by 0.3 μB on average, and gave an order to 10 of 11 that really have none. Its competing phases and elements may have used any of our builds. Put on one zero, their energies agreed within 0.13 meV per atom in nine of ten, but about one magnetic run in fifty ended in another state."}, "notes": ["The moments are spins alone, and a site's is that within a sphere whose radius is about 0.4 of its atom's shortest bond.", "A label such as O1 counts that element's sites, in the structure's order.", "Moments that are too large can reverse the polarisation's sign, as they do in iron."], "caution": "Some of these results are doubtful; see the notes after them.", "structure": {"cell": {"a": 7.712}, "sites": [["Sr", "8c", 0.25, 0.25, 0.25], ["Mg", "2a", 0, 0, 0], ["Fe", "6b", 0, 0.5, 0.5], ["O", "12d", 0.25, 0, 0.5], ["O", "12e", 0.2645, 0, 0]], "relaxed_in": "r²SCAN+U (U = 2.5 eV on Fe)", "starting_structure": "a calculated one from the Alexandria database"}, "values": {"magnetic_order": "ferromagnetic", "kind_of_order_is_decided_in_this_method": true, "net_moment_μB_per_formula_unit": 11.15, "magnetisation_T": 0.57, "site_moments_μB": {"Fe": 3.07, "O1": 0.05, "O2": 0.08}, "spin_polarisation_at_fermi_level_percent": -48, "list_of_orders": [{"order": "parallel spins", "energy_meV_per_magnetic_atom": 0}, {"order": "spins opposed in 1/6 of the Fe–Fe pairs at 3.86 Å and 1/3 at 5.45 Å", "energy_meV_per_magnetic_atom": 60}, {"order": "spins opposed in 1/3 of the Fe–Fe pairs at 3.86 Å and 2/3 at 5.45 Å", "energy_meV_per_magnetic_atom": 77}, {"order": "spins opposed in 1/3 of the Fe–Fe pairs at 3.86 Å and half at 5.45 Å", "energy_meV_per_magnetic_atom": 109}, {"order": "spins opposed in all of the Fe–Fe pairs at 3.86 Å and none at 5.45 Å", "energy_meV_per_magnetic_atom": 260}]}, "ground_state": {"method": "r²SCAN+U", "program": "dft", "energy_above_hull_meV_per_atom": 25}, "notes_on_the_results": {"notes": ["By their coarse meshes of k-points, the list's energies can be several meV off.", "The polarisation is averaged over about 0.1 eV, and is negative since it favours the minority spin.", "The pairs that O bridges at over 140° are Fe–O–Fe at 3.86 Å (180°).", "This is the lowest state found from seven collinear starts. The list's distances and energies, per Fe, are from rougher runs with fewer k-points, on the structure relaxed from parallel spins. With the two compared states relaxed and with the full k-points, the best other state of short period (spins opposed in 1/3 of the pairs at 3.86 Å and 2/3 at 5.45 Å) lies 74 meV per Fe higher. An order that turns over less often, as with two layers up and two down, or unevenly, as with one spin in four, lies closer to parallel spins, at +60 meV per Fe in the rougher runs, but isn't counted as the best other state. The list leaves out further states, from +168 up.", "The electrons with a U may settle in several states, and this is the lowest that a search found in this cell.", "It isn't a half-metal: the minority spin has a gap of 1.36 eV, but the Fermi level lies 0.18 eV below it.", "The crystal comes out as a metal with its U, which suits insulators: a U favours moments, and an order of charges or orbitals that would open a gap can be missed."]}}